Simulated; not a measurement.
{"formula": "La2Ir4CuGa3", "space_group": "P-4m2", "property": "plasma frequency and Fermi velocity", "method": {"name": "r²SCAN", "program": "The DFT code and BoltzTraP2 26.3.1", "known_error": "In our tests on 28 metals, its plasma frequencies missed the measured ones by 13% in the median and were mostly too high, most of all in the magnets Fe and FeSn, at 1.7 and 2.6 times the measured."}, "notes": ["BoltzTraP2 interpolated the bands from 276 irreducible k-points. The sums over the Fermi surface are at 300 K, without spin–orbit coupling. The plasma frequency is Drude's, unscreened. All electrons are taken to have one mean free path λ, which isn't calculated. Correlations that make electrons heavier are left out."], "values": {"plasma_frequency_eV": 3.24, "rms_fermi_velocity_1e5_m_per_s": 4.33, "resistivity_times_mean_free_path_1e-16_ohm_m2": 21.2, "lowest_plasma_frequency_eV": 2.04, "highest_plasma_frequency_eV": 3.69, "resistivity_times_mean_free_path_along_best_axis_1e-16_ohm_m2": 16.3, "resistivity_times_mean_free_path_along_worst_axis_1e-16_ohm_m2": 54.1}, "structure": {"cell": {"a": 4.24, "c": 10.34}, "sites": [["La", "2g", 0, 0.5, 0.2484], ["Ir", "1a", 0, 0, 0], ["Ir", "1b", 0.5, 0.5, 0], ["Ir", "2g", 0, 0.5, 0.6346], ["Cu", "1c", 0.5, 0.5, 0.5], ["Ga", "1d", 0, 0, 0.5], ["Ga", "2g", 0, 0.5, 0.8749]], "relaxed_in": "r²SCAN", "starting_structure": "a calculated one from the Alexandria database"}, "ground_state": {"method": "r²SCAN", "program": "dft", "energy_above_hull_meV_per_atom": 43, "magnetic_order": "none"}, "notes_on_the_results": {"notes": ["The plasma frequency is 3.69 eV in the ab plane and 2.04 along c, with a root mean square of 3.24. On their own k-mesh, these sums have 0.40 states per eV and atom at the Fermi level.", "The resistivity times λ is 16.3 × 10⁻¹⁶ Ω m² in the ab plane and 54.1 along c, with a harmonic mean of 21.2."]}, "run_times": {"this_property": ["r²SCAN single point with band energies (10 atoms, 256 k-points, bands at 50 k-points): 32 s on 4 vCPUs (AMD EPYC).", "r²SCAN single point with band energies, 4 runs (10 atoms, 256 k-points): from 13 s (bands at 126 k-points) to 34 s (bands at 320 k-points) on 16 vCPUs (AMD EPYC), summing to 1.8 min.", "BoltzTraP2, band interpolation and Boltzmann transport, 3 runs (10 atoms, 9 bands): from 4 s (50 irreducible k-points) to 5 s (126 irreducible k-points) on 4 vCPUs (AMD EPYC), summing to 13 s.", "Together these used 32 vCPU-minutes."]}}